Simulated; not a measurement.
{"formula": "ZnSO4", "space_group": "I-4", "property": "elastic stiffness", "method": {"name": "r²SCAN, from the stresses under strains of about 1% with the atoms relaxed, at 0 K", "program": "dft", "known_error": "In our tests of r²SCAN on semiconductors and insulators without moments, the bulk modulus was typically 6% from the measured one (167 crystals), and the shear modulus 4%, mostly too high (57)."}, "notes": ["The constants are the independent ones, in Voigt's notation, with x along a and y in the plane of a and b.", "The first three moduli are a polycrystal's, as Hill's means of Reuss's and Voigt's bounds, and they give the sound speeds and the Debye temperature. The hydrostatic bulk modulus is a single crystal's, in the limit of zero pressure. The minimum conductivity is Cahill's estimate of what vibrations alone would carry in the same solid fully disordered, at high temperature, and isn't the crystal's.", "An elastically stable crystal can still have unstable vibrations.", "The remaining notes are on the crystal's structure and ground state.", "The gap in r²SCAN is typically 20 to 30% too narrow, by our tests."], "structure": {"cell": {"a": 4.9, "c": 7.466}, "sites": [["Zn", "2a", 0, 0, 0], ["S", "2c", 0, 0.5, 0.25], ["O", "8g", 0.149, 0.2999, 0.1385]], "relaxed_in": "r²SCAN", "starting_structure": "a calculated one from the Alexandria database"}, "values": {"bulk_modulus_GPa": 18.8, "shear_modulus_GPa": 10.0, "young_modulus_GPa": 25.5, "poisson_ratio": 0.27, "elastically_stable": true, "elastic_constants_GPa": {"C11": 33.1, "C12": 2.2, "C13": 18.7, "C33": 34.1, "C44": 12.8, "C66": 9.7, "C16": -0.9}, "density_g_per_cm3": 2.99, "hydrostatic_bulk_modulus_GPa": 17.6, "bulk_modulus_bounds_GPa": [17.6, 19.9], "shear_modulus_bounds_GPa": [8.9, 11.1], "universal_anisotropy_index": 1.4, "bulk_over_shear_modulus": 1.87, "young_moduli_along_x_y_z_GPa": [20.0, 20.0, 14.3], "linear_compressibilities_along_x_y_z_per_TPa": [30.5, 30.5, -4.16], "longitudinal_sound_speed_km_per_s": 3.28, "transverse_sound_speed_km_per_s": 1.83, "mean_sound_speed_km_per_s": 2.04, "debye_temperature_K": 246, "minimum_lattice_thermal_conductivity_W_per_m_K": 0.64}, "measured": ["Measured on ZnSO4 (orthorhombic, Pnma): density 3.8 g/cm³ (298 K).", "Measured on ZnSO4 (Pnma): density 3.8 g/cm³."], "ground_state": {"method": "r²SCAN", "program": "dft", "energy_above_hull_meV_per_atom": 15, "magnetic_order": "none"}, "notes_on_the_results": {"notes": ["The remaining notes are on the crystal's structure and ground state.", "The crystal lies 15 meV per atom above another structure of this formula, one built by analogy with a form of MgSO₄, in space group Cmcm.", "Another structure of this formula, a measured one (COD 9009831) in space group Pnma, lies 12 meV per atom below the crystal."]}, "run_times": {"this_property": ["r²SCAN relaxation in a fixed cell for the elastic constants, 3 runs (6 atoms, 6×6×6 k-mesh): from 10 s (1 step) to 27 s (5 steps) on 4 vCPUs (Intel Xeon), summing to 63 s.", "r²SCAN relaxation in a fixed cell for the elastic constants, 2 runs (6 atoms, 6×6×6 k-mesh, 5 steps): 9 to 22 s each on 16 vCPUs.", "Together these used 12 vCPU-minutes."]}}